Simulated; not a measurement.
{"formula": "SrLaCuGaO5", "space_group": "Cm", "property": "effective masses", "method": {"name": "r²SCAN without spin–orbit coupling or phonons, as the bare bands' conductivity masses, averaged over each edge's carriers at 300 K", "program": "The DFT code and BoltzTraP2 26.3.1", "known_error": "We have no test on magnets, whose masses depend strongly on the functional."}, "notes": ["A carrier's mass is the harmonic mean over directions.", "The distance to the next band is the least at one k-point, among the states within 0.1 eV of the edge.", "The moments are held in their order, which a real crystal may have lost at 300 K. Another order, even of nearly the same energy, can halve or double a heavy mass.", "Values are capped at 50 mₑ. A heavier mass is only rough, and the interpolation's noise can make it far too light.", "Coordinates of k are in the reciprocal axes of the conventional cell.", "The remaining notes are on the crystal's structure and ground state.", "r²SCAN can choose the wrong magnetic order, or give one to a crystal that really has none."], "caution": "Some of these results are doubtful; see the notes after them.", "values": {"electron_mass_mₑ": 1.4, "electron_masses_by_direction_mₑ": {"at 8° from c": 0.89, "at 8° from the normal to the bc plane": 0.93, "along b": "over 50"}, "electron_density_of_states_mass_mₑ": 2.7, "effective_density_of_conduction_states_at_300_K_per_cm3": 1.1e+20, "conduction_bottom_at": "near k = (0, 0.5, 0.5)", "distance_to_the_next_conduction_band_of_its_spin_eV": 2.82, "hole_mass_mₑ": 0.6, "hole_masses_by_direction_mₑ": {"normal to the bc plane": 0.28, "along c": 0.72, "along b": "over 50"}, "hole_density_of_states_mass_mₑ": 1.7, "effective_density_of_valence_states_at_300_K_per_cm3": 5.6e+19, "valence_top_at": "zone-boundary point k = (0.5, 0.5, 0)", "distance_to_the_next_valence_band_of_its_spin_eV": 0.75}, "structure": {"cell": {"a": 7.674, "b": 16.535, "c": 5.326, "beta": 133.81}, "sites": [["Sr", "4b", 0, 0.1399, 0], ["La", "4b", 0.0341, 0.3531, 0.036], ["Cu", "4b", 0.0179, 0.2499, 0.5172], ["Ga", "2a", 0.0746, 0, 0.6159], ["Ga", "2a", 0.4412, 0, 0.475], ["O", "2a", 0.1321, 0, 0.0212], ["O", "2a", 0.3887, 0, 0.7805], ["O", "4b", 0.0595, 0.3998, 0.5238], ["O", "4b", 0.2655, 0.2452, 0.016], ["O", "4b", 0.2694, 0.2438, 0.5201], ["O", "4b", 0.444, 0.4015, 0.4168]], "relaxed_in": "r²SCAN", "starting_structure": "a calculated one from the Alexandria database"}, "ground_state": {"method": "r²SCAN", "program": "dft", "energy_above_hull_meV_per_atom": 10, "magnetic_order": "antiferromagnetic"}, "notes_on_the_results": {"notes": ["Electrons, whose edge lies at a point near k = (0, 0.5, 0.5): 0.89 mₑ at 8° from c, 0.93 at 8° from the normal to the bc plane and 210 along b, with a harmonic mean of 1.36. Their density-of-states mass, with all bands and valleys, is 2.67 mₑ. At the edge's own wavevector, the next band of its spin lies 2.95 eV higher. Among the states within 0.1 eV of the edge, that vertical distance falls to about 2.82 eV.", "Holes, whose edge lies at the zone-boundary point k = (0.5, 0.5, 0): 0.28 mₑ normal to the bc plane, 0.72 along c and 5300 along b, with a harmonic mean of 0.60. Their density-of-states mass, with all bands and valleys, is 1.72 mₑ. At the edge's own wavevector, the next band of its spin lies 0.90 eV lower. Among the states within 0.1 eV of the edge, that vertical distance falls to about 0.75 eV.", "HSE06 puts the conduction bottom at zone-boundary point k = (1, 0, −0.5), so the electrons' masses may differ from these.", "The gap of these bands, 0.70 eV, is well under HSE06's, 3.02, but HSE06 can overstate the gaps of such compounds, so either may be the nearer.", "The remaining notes are on the crystal's structure and ground state.", "Without a U, the gap in r²SCAN of a compound with moments on an open d shell can be several times too narrow."]}, "run_times": {"this_property": ["r²SCAN single point with band energies, 6 runs (18 atoms, 147 k-points, spin-polarised): from 39 s (bands at 2 k-points) to 2.2 min (bands at 320 k-points) on 16 vCPUs (AMD EPYC), summing to 9.8 min.", "BoltzTraP2, band interpolation and Boltzmann transport (18 atoms, 4 bands, 637 irreducible k-points): 7 s on 4 vCPUs (AMD EPYC).", "Together these used 2.6 vCPU-hours."]}}